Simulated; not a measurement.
{"series": "On fluorinated α-Al₂O₃(0001), with 15.3 F per nm², a reagent hands one acac to one Al atom, and leaves with one of the surface's halogen atoms", "what_changes": "the reagent", "about": "These values are gathered from the members' own records, and the series may have further members that aren't given here. A pair of members is compared in the methods that have both. The methods disagree on it if two put it in opposite orders, each by more than any stated margin, and it's otherwise too close to tell if one is within that margin. Signs are counted likewise. A percentage is null where the mean size is within the margin. Agreement between methods doesn't show that they're right.", "quantities": [{"quantity": "the adsorption energy, in eV", "methods_and_checks": ["A model of a step in thermal atomic layer etching. Materials and reagents are varied systematically, so this pair needn't be a known or workable etch. A star marks what is bound to the surface. Each gas is the one written molecule, though some would condense or form dimers, as those of Al and Ga do strongly. Plane-wave PAW DFT on slabs in the DFT code, with no zero-point terms. A learned potential proposed the structures, r²SCAN+rVV10 converged them, and any other method is a single point on those. This sort missed our check against the temperatures at which chlorosilanes begin to exchange Cl for F on fluoride powders, which tests only an order. Over 14 cases, the path's highest point over the free reagent in r²SCAN+rVV10 put 16 of 22 like pairs (73%) in the measured order, where the mark was 75% and chance gives 50%. No other reagent or sort of surface was tested. Si(CH₃)₄, which doesn't react, lay above SiCl₄ on 5 of the 5 fluorides that have both values, where the mark was 5 of 6. No single step's measured barrier was found. RPBE has no dispersion term, so can put a state that dispersion binds, as it does a large adsorbed molecule, far too high. The methods' agreement is therefore also counted without it. A search with twice the effort and another seed led DFT to a highest saddle or a product over 0.1 eV lower in 8 of 28 repeated cases (by up to 1.19 eV), and to another sort of outcome in 3. On bare oxides alone, it found a lower one in 4 of 7. "], "members": [{"member": "Hacac", "note": "F* + Hacac → acac* + HF. acac is acetylacetonate. Its own record lists a doubt.", "r²SCAN+rVV10": -0.48, "HSE06-D3(BJ)": -0.51, "rev-vdW-DF2": -0.39, "RPBE": 0.29, "ωB97M-V": -0.5}, {"member": "Sn(acac)₂", "note": "F* + Sn(acac)₂ → acac* + SnF(acac). acac is acetylacetonate. Its own record lists a doubt.", "r²SCAN+rVV10": -0.65, "HSE06-D3(BJ)": -0.83, "rev-vdW-DF2": -0.56, "RPBE": 0.42, "ωB97M-V": -0.72}], "agreement": {"margin": 0.03, "all methods but RPBE": {"on_each_member's_sign": {"agree": 2, "disagree": 0}, "on_each_pair's_order": {"agree": 1, "disagree": 0}}, "all methods": {"on_each_member's_sign": {"agree": 0, "disagree": 2}, "on_each_pair's_order": {"agree": 0, "disagree": 1}}, "HSE06-D3(BJ) against r²SCAN+rVV10": {"on_each_member's_sign": {"agree": 2, "disagree": 0}, "on_each_pair's_order": {"agree": 1, "disagree": 0}, "mean_difference": -0.105, "mean_absolute_difference_as_percent_of_the_mean_size": 18.6, "mean_absolute_difference_in_changes_between_members_as_percent_of_their_mean_size": 88.2}, "rev-vdW-DF2 against r²SCAN+rVV10": {"on_each_member's_sign": {"agree": 2, "disagree": 0}, "on_each_pair's_order": {"agree": 1, "disagree": 0}, "mean_difference": 0.09, "mean_absolute_difference_as_percent_of_the_mean_size": 15.9, "mean_absolute_difference_in_changes_between_members_as_percent_of_their_mean_size": 0.0}, "ωB97M-V against r²SCAN+rVV10": {"on_each_member's_sign": {"agree": 2, "disagree": 0}, "on_each_pair's_order": {"agree": 1, "disagree": 0}, "mean_difference": -0.045, "mean_absolute_difference_as_percent_of_the_mean_size": 8.0, "mean_absolute_difference_in_changes_between_members_as_percent_of_their_mean_size": 29.4}, "RPBE against r²SCAN+rVV10": {"on_each_member's_sign": {"agree": 0, "disagree": 2}, "on_each_pair's_order": {"agree": 0, "disagree": 1}, "mean_difference": 0.92, "mean_absolute_difference_as_percent_of_the_mean_size": 162.8, "mean_absolute_difference_in_changes_between_members_as_percent_of_their_mean_size": 176.5}}}, {"quantity": "the reaction energy, in eV", "methods_and_checks": ["A model of a step in thermal atomic layer etching. Materials and reagents are varied systematically, so this pair needn't be a known or workable etch. A star marks what is bound to the surface. Each gas is the one written molecule, though some would condense or form dimers, as those of Al and Ga do strongly. Plane-wave PAW DFT on slabs in the DFT code, with no zero-point terms. A learned potential proposed the structures, r²SCAN+rVV10 converged them, and any other method is a single point on those. This sort missed our check against the temperatures at which chlorosilanes begin to exchange Cl for F on fluoride powders, which tests only an order. Over 14 cases, the path's highest point over the free reagent in r²SCAN+rVV10 put 16 of 22 like pairs (73%) in the measured order, where the mark was 75% and chance gives 50%. No other reagent or sort of surface was tested. Si(CH₃)₄, which doesn't react, lay above SiCl₄ on 5 of the 5 fluorides that have both values, where the mark was 5 of 6. No single step's measured barrier was found. RPBE has no dispersion term, so can put a state that dispersion binds, as it does a large adsorbed molecule, far too high. The methods' agreement is therefore also counted without it. A search with twice the effort and another seed led DFT to a highest saddle or a product over 0.1 eV lower in 8 of 28 repeated cases (by up to 1.19 eV), and to another sort of outcome in 3. On bare oxides alone, it found a lower one in 4 of 7. "], "members": [{"member": "Hacac", "note": "F* + Hacac → acac* + HF. acac is acetylacetonate. The surface after is in the lowest form that was found with the ligand on that atom, and not the path's own. Its own record lists a doubt.", "r²SCAN+rVV10": 1.21, "rev-vdW-DF2": 1.19, "RPBE": 1.79, "HSE06-D3(BJ)": 1.0, "ωB97M-V": 0.94}, {"member": "Sn(acac)₂", "note": "F* + Sn(acac)₂ → acac* + SnF(acac). acac is acetylacetonate. The surface after is in the lowest form that was found with the ligand on that atom, and not the path's own. Its own record lists a doubt.", "r²SCAN+rVV10": 0.98, "rev-vdW-DF2": 0.93, "RPBE": 1.23, "HSE06-D3(BJ)": 0.77, "ωB97M-V": 0.8}], "agreement": {"margin": 0.03, "all methods but RPBE": {"on_each_member's_sign": {"agree": 2, "disagree": 0}, "on_each_pair's_order": {"agree": 1, "disagree": 0}}, "all methods": {"on_each_member's_sign": {"agree": 2, "disagree": 0}, "on_each_pair's_order": {"agree": 1, "disagree": 0}}, "rev-vdW-DF2 against r²SCAN+rVV10": {"on_each_member's_sign": {"agree": 2, "disagree": 0}, "on_each_pair's_order": {"agree": 1, "disagree": 0}, "mean_difference": -0.035, "mean_absolute_difference_as_percent_of_the_mean_size": 3.2, "mean_absolute_difference_in_changes_between_members_as_percent_of_their_mean_size": 13.0}, "HSE06-D3(BJ) against r²SCAN+rVV10": {"on_each_member's_sign": {"agree": 2, "disagree": 0}, "on_each_pair's_order": {"agree": 1, "disagree": 0}, "mean_difference": -0.21, "mean_absolute_difference_as_percent_of_the_mean_size": 19.2, "mean_absolute_difference_in_changes_between_members_as_percent_of_their_mean_size": 0.0}, "ωB97M-V against r²SCAN+rVV10": {"on_each_member's_sign": {"agree": 2, "disagree": 0}, "on_each_pair's_order": {"agree": 1, "disagree": 0}, "mean_difference": -0.225, "mean_absolute_difference_as_percent_of_the_mean_size": 20.5, "mean_absolute_difference_in_changes_between_members_as_percent_of_their_mean_size": 39.1}, "RPBE against r²SCAN+rVV10": {"on_each_member's_sign": {"agree": 2, "disagree": 0}, "on_each_pair's_order": {"agree": 1, "disagree": 0}, "mean_difference": 0.415, "mean_absolute_difference_as_percent_of_the_mean_size": 37.9, "mean_absolute_difference_in_changes_between_members_as_percent_of_their_mean_size": 143.5}}}]}